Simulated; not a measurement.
{"formula": "LiGaSe2", "space_group": "Pna2_1", "property": "an insulator's quasiparticle gap, as photoemission measures it", "method": {"name": "G₀W₀, starting from the crystal as relaxed in r²SCAN", "program": "dft", "settings": {"start": "HSE06"}, "as_run": ["G₀W₀ from HSE06, by the DFT code, on the structure that r²SCAN relaxed in the DFT code, with the screening's full dependence on frequency and without spin–orbit coupling or phonons."], "by_quantity": ["band gap, least direct gap: G₀W₀ from HSE06"], "in_general": "One step of many-body perturbation theory corrects a starting functional's band edges for screened exchange and correlation. Excitons, phonons and spin–orbit coupling, which usually lower absorption edges, are left out. Started from r²SCAN it averaged 0.1 eV above 24 simple solids' measured gaps, and started from HSE06 0.3, scattering by 0.2. From r²SCAN, shallow filled d levels left gaps too narrow, by 1.4 eV in CuCl and 0.5 in ZnO, probably partly because our basis is incomplete. The DFT code calculates the quasiparticle levels. Our own scripts extrapolate them in plane waves and k-points, interpolate the corrections onto the crystal's denser bands, and for heavy atoms may estimate spin–orbit coupling from its effect in r²SCAN."}, "notes": ["G₀W₀ from HSE06, by the DFT code, on the structure that r²SCAN relaxed in the DFT code, with the screening's full dependence on frequency and without spin–orbit coupling or phonons."], "values": {"band_gap_by_G₀W₀_from_HSE06_in_eV": 3.96, "least_direct_gap_by_G₀W₀_from_HSE06_in_eV": 3.96, "excess_of_the_least_direct_gap_over_the_band_gap_by_G₀W₀_from_HSE06_in_eV": 0}, "structure": {"cell": {"a": 6.878, "b": 8.278, "c": 6.591}, "sites": [["Li", "4a", 0.0875, 0.1218, 0], ["Ga", "4a", 0.0729, 0.626, 0.0032], ["Se", "4a", 0.0662, 0.6184, 0.3704], ["Se", "4a", 0.0937, 0.1346, 0.3871]], "relaxed_in": "r²SCAN", "starting_structure": "a measured one from the Crystallography Open Database"}, "notes_on_the_results": {"notes": ["Band gap by G₀W₀: 3.96 eV, direct, at Γ.", "In HSE06, G₀W₀'s two edge states lie 3.21 eV apart. With bare exact exchange in place of HSE06's exchange and correlation they would lie 9.0 eV apart, so screening takes back 5.0 eV. The quasiparticles' weights Z are 0.80 at the top and 0.82 at the bottom.", "Convergence: 16 k-points, with the screening and the empty bands cut off at 100 eV, give an unconverged 3.96 eV. Extrapolating the mesh, from 8 and 16 points, changes that by 0.00 eV. Extrapolating the basis, by runs with harder PAW files and cutoffs of up to 260 eV on a coarser mesh, from r²SCAN, and by a remainder that is fitted to higher cutoffs in small cells, changes it by 0.00 eV. The numerical error is about ±0.05 eV, mostly from the basis.", "Spin–orbit coupling narrows r²SCAN's gap by 0.10 eV."], "on_the_method": {"caveats": ["The numerical error is about ±0.05 eV, mostly from the basis."], "uncertainty_of_the_calculation": {"band gap": "0.05 eV"}}}, "run_times": {"this_calculation": ["G₀W₀@HSE06 quasiparticle energies with their ground state, 2 runs (16 atoms, 948 bands, 100 eV screening cutoff): 31 s (8 k-points) and 73 s (16 k-points) on 16 vCPUs (AMD EPYC).", "G₀W₀@r²SCAN quasiparticle energies with their ground state, 2 runs (16 atoms, 2 k-points): 26 s (948 bands, 100 eV screening cutoff) and 55 s (1,029 bands, 105 eV screening cutoff) on 4 vCPUs (AMD EPYC).", "G₀W₀@r²SCAN quasiparticle energies with their ground state (16 atoms, 2 k-points, 1,918 bands, 165 eV screening cutoff): 20 s on 16 vCPUs (AMD EPYC).", "G₀W₀@r²SCAN quasiparticle energies with their ground state (16 atoms, 2 k-points, 3,685 bands, 260 eV screening cutoff): 76 s on 60 vCPUs (AMD EPYC).", "r²SCAN single point with band energies (16 atoms, 36 k-points, bands at 2 k-points): 25 s on 4 vCPUs (AMD EPYC).", "r²SCAN+SOC single point with band energies (16 atoms, 36 k-points, with a search for the band edges over many further k-points): 39 s on 16 vCPUs (AMD EPYC).", "Together these used 2.1 vCPU-hours."]}}